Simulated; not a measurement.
{"formula": "C26H20B2F8N8Pd", "space_group": "P-1", "property": "electric field gradients and quadrupole couplings", "method": {"name": "r²SCAN+rVV10", "program": "dft", "known_error": "In our tests on 74 crystals, 83 quadrupole couplings of various elements lay typically 10% from the measured ones, and within 25% four times in five, though small ones can be far off."}, "notes": ["The gradients are for atoms at rest. Vzz is the tensor's principal value of largest size. A coupling is the size of eQVzz/h, for the isotope's tabulated quadrupole moment Q (Stone, IAEA, INDC(NDS)-0833, 2021). A site's number counts its element's sites in the structure's order.", "Our tests had no ²H, and no ¹⁴N in a molecule. Where water or a CH₃, NH₃ or NH₄ group turns, a measured coupling is an average, and can be far smaller.", "The remaining notes are on the crystal's structure and ground state.", "In a crystal of molecules, the gap in r²SCAN+rVV10 was typically 35 to 45% narrower than by G₀W₀ in our tests."], "caution": "Some of these results are doubtful; see the notes after them.", "structure": {"cell": {"a": 7.621, "b": 9.403, "c": 9.839, "alpha": 88.3, "beta": 68.05, "gamma": 74.8}, "sites": [["Pd", "1a", 0, 0, 0], ["B", "2i", 0.322, 0.7385, 0.2109], ["C", "2i", 0.0295, 0.6836, 0.689], ["C", "2i", 0.0351, 0.8043, 0.7635], ["C", "2i", 0.0622, 0.4183, 0.2303], ["C", "2i", 0.1189, 0.9211, 0.6947], ["C", "2i", 0.132, 0.2744, 0.0102], ["C", "2i", 0.1466, 0.3953, 0.0783], ["C", "2i", 0.2035, 0.9582, 0.5537], ["C", "2i", 0.335, 0.1741, 0.458], ["C", "2i", 0.3415, 0.3131, 0.4972], ["C", "2i", 0.4125, 0.1184, 0.3121], ["C", "2i", 0.4254, 0.3979, 0.3864], ["C", "2i", 0.497, 0.2047, 0.203], ["C", "2i", 0.5029, 0.3445, 0.2396], ["N", "2i", 0.0412, 0.1772, 0.0874], ["N", "2i", 0.1168, 0.0286, 0.7854], ["N", "2i", 0.1939, 0.1281, 0.7113], ["N", "2i", 0.2472, 0.086, 0.5698], ["H", "2i", 0.0724, 0.5129, 0.2843], ["H", "2i", 0.0932, 0.673, 0.5699], ["H", "2i", 0.1945, 0.2542, 0.892], ["H", "2i", 0.2258, 0.4689, 0.0121], ["H", "2i", 0.2311, 0.9053, 0.4494], ["H", "2i", 0.2843, 0.3526, 0.6116], ["H", "2i", 0.408, 0.0103, 0.2815], ["H", "2i", 0.4289, 0.5076, 0.4136], ["H", "2i", 0.4361, 0.5874, 0.8461], ["H", "2i", 0.4434, 0.8371, 0.9113], ["F", "2i", 0.1616, 0.7384, 0.3436], ["F", "2i", 0.3224, 0.6466, 0.1028], ["F", "2i", 0.302, 0.8839, 0.1677], ["F", "2i", 0.4961, 0.6908, 0.2371]], "relaxed_in": "r²SCAN+rVV10", "starting_structure": "a measured one from the Crystallography Open Database"}, "values": {"sites": {"Pd": {"Vzz_1e21_V_per_m2": null}, "B": {"Vzz_1e21_V_per_m2": -0.172, "asymmetry": 0.82, "Vzz_axis": "at 15° to its shortest bond (to F)", "isotope": "11B", "quadrupole_coupling_size_MHz": 0.169, "highest_NQR_line_MHz": 0.093}, "C1": {"Vzz_1e21_V_per_m2": 2.94, "asymmetry": 0.3}, "C2": {"Vzz_1e21_V_per_m2": -2.28, "asymmetry": 0.58}, "C3": {"Vzz_1e21_V_per_m2": 4.16, "asymmetry": 0.07}, "C4": {"Vzz_1e21_V_per_m2": -1.83, "asymmetry": 0.14}, "C5": {"Vzz_1e21_V_per_m2": -3.41, "asymmetry": 0.92}, "C6": {"Vzz_1e21_V_per_m2": 3.3, "asymmetry": 0.17}, "C7": {"Vzz_1e21_V_per_m2": -2.66, "asymmetry": 0.14}, "C8": {"Vzz_1e21_V_per_m2": -3.29, "asymmetry": 0.68}, "C9": {"Vzz_1e21_V_per_m2": 2.72, "asymmetry": 0.37}, "C10": {"Vzz_1e21_V_per_m2": 2.69, "asymmetry": 0.36}, "C11": {"Vzz_1e21_V_per_m2": 3.23, "asymmetry": 0.1}, "C12": {"Vzz_1e21_V_per_m2": 3.28, "asymmetry": 0.12}, "C13": {"Vzz_1e21_V_per_m2": 3.45, "asymmetry": 0.06}, "N1": {"Vzz_1e21_V_per_m2": -3.24, "asymmetry": 0.36, "isotope": "14N", "quadrupole_coupling_size_MHz": 1.6, "highest_NQR_line_MHz": 1.35}, "N2": {"Vzz_1e21_V_per_m2": 4.59, "asymmetry": 0.79, "isotope": "14N", "quadrupole_coupling_size_MHz": 2.27, "highest_NQR_line_MHz": 2.15}, "N3": {"Vzz_1e21_V_per_m2": 8.22, "asymmetry": 0.97, "isotope": "14N", "quadrupole_coupling_size_MHz": 4.06, "highest_NQR_line_MHz": 4.03}, "N4": {"Vzz_1e21_V_per_m2": -4.81, "asymmetry": 0.79, "isotope": "14N", "quadrupole_coupling_size_MHz": 2.38, "highest_NQR_line_MHz": 2.26}, "H1": {"Vzz_1e21_V_per_m2": 2.77, "asymmetry": 0.03, "isotope": "2H", "quadrupole_coupling_size_MHz": 0.191, "highest_NQR_line_MHz": 0.145}, "H2": {"Vzz_1e21_V_per_m2": 2.74, "asymmetry": 0.07, "isotope": "2H", "quadrupole_coupling_size_MHz": 0.189, "highest_NQR_line_MHz": 0.145}, "H3": {"Vzz_1e21_V_per_m2": 2.7, "asymmetry": 0.09, "isotope": "2H", "quadrupole_coupling_size_MHz": 0.187, "highest_NQR_line_MHz": 0.144}, "H4": {"Vzz_1e21_V_per_m2": 2.89, "asymmetry": 0.04, "isotope": "2H", "quadrupole_coupling_size_MHz": 0.2, "highest_NQR_line_MHz": 0.152}, "H5": {"Vzz_1e21_V_per_m2": 2.85, "asymmetry": 0.08, "isotope": "2H", "quadrupole_coupling_size_MHz": 0.197, "highest_NQR_line_MHz": 0.152}, "H6": {"Vzz_1e21_V_per_m2": 2.89, "asymmetry": 0.07, "isotope": "2H", "quadrupole_coupling_size_MHz": 0.199, "highest_NQR_line_MHz": 0.153}, "H7": {"Vzz_1e21_V_per_m2": 2.79, "asymmetry": 0.09, "isotope": "2H", "quadrupole_coupling_size_MHz": 0.193, "highest_NQR_line_MHz": 0.149}, "H8": {"Vzz_1e21_V_per_m2": 2.86, "asymmetry": 0.04, "isotope": "2H", "quadrupole_coupling_size_MHz": 0.198, "highest_NQR_line_MHz": 0.15}, "H9": {"Vzz_1e21_V_per_m2": 2.9, "asymmetry": 0.04, "isotope": "2H", "quadrupole_coupling_size_MHz": 0.2, "highest_NQR_line_MHz": 0.152}, "H10": {"Vzz_1e21_V_per_m2": 2.78, "asymmetry": 0.05, "isotope": "2H", "quadrupole_coupling_size_MHz": 0.192, "highest_NQR_line_MHz": 0.146}, "F1": {"Vzz_1e21_V_per_m2": 14.0, "asymmetry": 0.06}, "F2": {"Vzz_1e21_V_per_m2": 14.3, "asymmetry": 0.02}, "F3": {"Vzz_1e21_V_per_m2": 13.9, "asymmetry": 0.06}, "F4": {"Vzz_1e21_V_per_m2": 14.3, "asymmetry": 0.04}}}, "ground_state": {"method": "r²SCAN+rVV10", "program": "dft", "energy_above_hull_meV_per_atom": 237, "magnetic_order": "none"}, "notes_on_the_results": {"notes": ["In 10²¹ V/m², Vzz comes out as −9.42 (asymmetry 0.21) at Pd. That isn't given as a value, since it's what is left of large parts that cancel, on which our codes have disagreed.", "By Löwdin's projections, B's p orbital along the axis of Vzz holds 0.52 electrons, and the two across it 0.51 each on average. These counts move charge from anions to cations, so they compare only between sites with like neighbours, and to about 0.03 electron. In our tests an imbalance of under 0.2 electron followed the gradient poorly.", "Where the asymmetry is near 1, Vzz's sign and axis say little."]}, "run_times": {"this_property": ["r²SCAN+rVV10 single point with electric field gradients (65 atoms, 75 k-points): 22 s on 16 vCPUs (AMD EPYC).", "r²SCAN+rVV10 single point (65 atoms, 75 k-points): 34 s on 16 vCPUs (AMD EPYC).", "Together these used 15 vCPU-minutes."]}}